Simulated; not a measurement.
{"step": "Ru(tmm)(CO)3* → Ru(CO)3* + tmm*", "covered_by": "CH3*, 10 in the cell, or 6.2 a nm²", "abbreviations": {"tmm": "trimethylenemethane, C4H6"}, "face": "RuAl(100)", "about": "Part of a network of reactions for the thermal atomic layer deposition of RuAl on itself. The slab was cut from the crystal at rev-vdW-DF2's lattice (a = 2.993 Å), and is 8.8 Å thick, with its lowest 57% of atoms held and Al outermost. In rev-vdW-DF2 it had the lowest surface energy of 8 endings of 5 low-index faces that aren't polar, each in its smallest cell, at chemical potentials midway between those of the film's equilibria with its two neighbouring solids. In rev-vdW-DF2's tests of this slab with Cl, CO and an adatom, a finer k-mesh than the energies' moved an energy of adsorption by up to 0.02 eV (0.9%), a wider cell (where the site was the same) by 0.02 eV (0.9%), and more held layers by 0.02 eV (1.2%), where the percentages are of those energies' mean size.", "method": "Plane-wave PAW DFT in our DFT code. rev-vdW-DF2 made the structures and vibrations, from starts that learned potentials proposed, and r²SCAN+rVV10, optB88-vdW and RPBE are single points on those structures. optB88-vdW is close kin to rev-vdW-DF2, so their agreement shows little. RPBE has no dispersion, so it binds large fragments too weakly, to the slab and to each other. A star marks what is adsorbed. Energies are electronic, with no zero-point energy unless they say so. PET-MAD ran with D3 dispersion. The slab is Al72Ru54, with its lowest 72 atoms held, in a cell of 1.61 nm² by 30 Å, with a dipole correction. Its k-mesh is 2×2 shifted for structures and 3×3 for energies, which are extrapolated from a Gaussian smearing of 0.2 eV. Each energy had a search for lower electronic states. rev-vdW-DF2's also tested for a magnet, and the other methods have spin only where it found one. In a bond or a structure the slab's atoms are marked (s) and the layer's (l), and z is from the slab's highest atom under the layer alone. Atoms count as bonded within 1.22 times the sum of their covalent radii plus 0.1 Å, and hollows of different stacking aren't told apart. Wavenumbers are with the slab held still, so by the reduced mass the stretch of a bond to one of its atoms is too low, by up to about half where that atom is much the lighter. The layer is held still too, so the stretch of a heavy atom's bond to one of its light atoms can be several times too low. The layer's copies are spectators, and whatever the equation names is added to them. Every structure has that same count, which stay whole on the slab but are arranged anew, and its energy is taken against the layer alone, as its own search arranged it, which needn't be the lowest way. What is added can squeeze the spectators into the rest of a small cell, which can cost more than on a wide face at this coverage. Only a metal atom that is added, bare or in a complex, may bond to spectators, and not if one of its ligands is their like. Any other bond to one counts as another species, and so as another step. Whether such a layer would form, or last at a process's temperature, isn't tested here. Each reactant and product is at its lowest found, in a cell of its own with the whole layer. But Ru(tmm)(CO)3* was sought by landing the free molecule, so a lower form may lie behind a barrier. A path may pass through such a form, and the values still count from the given one.", "the_layer_alone_in_rev-vdW-DF2": {"copies_by_their_bonds": {"C to 1 Al": 10}}, "search": "The learned potential PET-MAD began 32 scans, tried tops in 144 further arrangements of the spectators, and refined the lowest. DFT tried 4 of its lowest paths, and a lower one may exist. Moves between sites, of the spectators too, are taken to be faster than the step.", "known_errors": ["Against 15 barriers of small molecules on Ru, Rh, Ir and NiAl, derived from measurements (three are those of functionals that match molecular beams, one of them RPBE), the mean absolute error was 0.41 eV (46% of the mean size) in rev-vdW-DF2, 0.50 (55%) in r²SCAN+rVV10, 0.35 (39%) in optB88-vdW and 0.16 (18%) in RPBE. On average rev-vdW-DF2 put the 7 from the gas 0.56 eV (77%) too low, the 5 splittings on the surface 0.29 eV (31%) too low and the 3 recombinations 0.28 eV (22%) too high. In rev-vdW-DF2, 29 differences between them of over 0.2 eV (0.87 on average) were 58% off, and 86% had the right sign. So rev-vdW-DF2 missed our pass mark (0.2 eV and 25%, with differences under 50% off and 85% right in sign). RPBE met it. Trends between faces are barely tested. No measured case had a halogen, a precursor or a large ligand, or was on Mo or a silicide.", "In all 26 whole reactions that were checked against tabulated enthalpies (of metal halides, carbonyls and RuO₄), all four methods put the way from the gaseous precursor to the film too far uphill, by a mean 1.6 to 1.9 eV a molecule (47% to 57% of the mean size). Their spread doesn't show this error, and how it's shared among the steps is unknown.", "That check is of clean faces. Among spectators only two values were checked, water's binding among O on Ru and CO's barrier to burning among O on Rh (with 0.44 of a layer, against the measured 0.5), and the mean absolute error was 0.18 eV (20% of the mean size) in rev-vdW-DF2, 0.33 (37%) in r²SCAN+rVV10, 0.18 (21%) in optB88-vdW and 0.27 (30%) in RPBE. These are too few for a pass.", "A lower arrangement may exist. A fragment that is no step's reactant has seldom had such a start.", "Of 161 random states and tops on covered faces, a search twice as long from another seed found one lower by over 0.1 eV for 29 (18%), by 1.12 eV at most, and only a higher one for 25. It found one for 1 of the 2 that had none.", "In 14 random cases with no spin in the narrower cells, VASP's r²SCAN+rVV10 gave the saddles' heights over their two ends within 0.008 eV of this program's on average (1.0% of their mean size), and 0.04 eV at worst."], "outcome": "The top is a saddle that was converged on DFT's forces, with a negative curvature along its mode. DFT relaxations from its two sides gave the structures before and after it. Those could stop at 0.05 eV/Å, so either may be a shelf and no true minimum. It's the highest point of a path of several stages, not all of which DFT followed. The saddle's mode hardly changes the reacting Ru–C distance, so it's mainly another motion, such as a turn, a slide or an approach to the slab.", "top_above_the_reactants_eV": {"covered": {"r²SCAN+rVV10": 1.53, "optB88-vdW": 1.52, "RPBE": 3.31}, "clean": {"rev-vdW-DF2": 0.27, "r²SCAN+rVV10": 0.34, "optB88-vdW": 0.27, "RPBE": 0.3}}, "top_above_the_free_molecule_eV": {"covered": {"r²SCAN+rVV10": 0.71, "optB88-vdW": 0.69, "RPBE": 3.85, "signs": "agree"}, "clean": {"rev-vdW-DF2": -1.27, "r²SCAN+rVV10": -1.19, "optB88-vdW": -1.43, "RPBE": 0.05}}, "rates": {"about": "By transition-state theory, at kT/h over the highest in free energy of the top and the two sides, with no tunnelling, diffusion or count of equivalent paths. Where two fragments meet, a constant is per site, and is to be multiplied by both coverages. The adsorbate's atoms vibrate harmonically on a rigid slab, with imaginary modes and those under 50 cm⁻¹ raised to that, which understates the entropy of what is loosely bound. They leave out the layer's own vibrations and the entropy of its arrangements. The products apart have no energy here, so no rise to them is counted.", "°C": [200, 300, 400], "forward": {"rev-vdW-DF2_zero_point_change_to_the_top_eV": -0.1, "rev-vdW-DF2_prefactor_over_the_top_at_300_°C_per_s": "1.6e+11", "log10_rate_constant_per_s": {"rev-vdW-DF2": [-3.7, -1.1, 0.8], "r²SCAN+rVV10": [-4.0, -1.3, 0.5], "optB88-vdW": [-3.9, -1.2, 0.6], "RPBE": [-22.9, -17.0, -12.8], "range": [19.2, 15.9, 13.6], "range_without_RPBE": [0.3, 0.2, 0.3]}}, "from_the_gas": {"about": "Of an ideal gas that is trapped at every collision, and then either leaves or takes this step, on 15 sites a nm². It assumes a free way to where the path begins, which may be a ready hole in the layer, so the real chance may be orders of magnitude lower.", "collisions_per_site_and_s_at_10_Pa": [5200.0, 4700.0, 4400.0], "log10_chance_per_collision_if_the_way_in_is_free": {"rev-vdW-DF2": [-15.6, -13.9, -12.7], "r²SCAN+rVV10": [-13.7, -12.4, -11.4], "optB88-vdW": [-13.5, -12.2, -11.2], "RPBE": [-47.2, -40.0, -34.9], "range_without_RPBE": [2.1, 1.7]}}}, "in_rev-vdW-DF2": {"apart": {"Ru(tmm)(CO)3*": "O to 1 Al"}, "along_the_path": {"before": {"eV_against_the_top_on_the_structures_mesh": -0.71, "parting_Ru1–C9_Å": 2.21, "bonded": "Ru to 2 Al and 1 Ru; C to 1 Al (×3); C to 2 Al and 1 Ru; O to 1 Al"}, "top": {"eV_against_the_top_on_the_structures_mesh": 0.0, "parting_Ru1–C9_Å": 3.75, "bonded": "Ru to 2 Al; C to 1 Al (×2); C to 2 Al; O to 1 Al"}, "after": {"eV_against_the_top_on_the_structures_mesh": -0.14, "parting_Ru1–C9_Å": 4.12, "bonded": "Ru to 2 Al; C to 1 Al (×3); O to 1 Al"}}, "at_the_top": {"bonds_to_the_slab_Å": {"Ru1–Al(s)": [2.5, 2.52], "C2–Al(s)": [2.01], "C6–Al(s)": [2.05], "C14–Al(s)": [2.31, 2.42], "O15–Al(s)": [1.9]}, "own_bonds_Å": {"C2–C5": 1.51, "C5–C6": 1.49, "C5–C9": 1.35, "Ru1–C12": 1.93, "C12–O13": 1.16, "Ru1–C14": 1.8, "C14–O15": 1.24, "Ru1–C16": 1.92, "C16–O17": 1.15}, "bader_charge_e": -2.7, "bader_charges_e": {"Ru1": -0.04, "C2": -0.65, "C5": -0.01, "C6": -0.6, "C9": -0.06, "C12": 0.84, "O13": -1.11, "C14": 0.4, "O15": -1.3, "C16": 0.95, "O17": -1.1}, "work_function_eV": {"the_layer_alone": 5.01, "with_it": 5.32}, "wavenumbers_cm-1": "63i 48 72 91 106 108 122 128 155 183 187 195 246 314 328 339 371 398 405 449 456 460 478 494 545 562 579 598 626 683 831 877 965 1036 1053 1070 1120 1238 1335 1370 1404 1554 1575 1943 1988 2724 2955 2993 3008 3034 3119", "to_the_nearest_spectators_Å": ["H3–H(l) 1.83", "H3–H(l) 1.96", "H8–H(l) 2.02"], "structure_Å": "Ru1 0.00 0.00 1.48; C2 1.27 -3.13 1.93; H3 1.50 -4.19 2.14; H4 0.31 -2.96 2.42; C5 2.33 -2.27 2.58; C6 3.52 -1.83 1.80; H7 4.12 -2.75 1.57; H8 4.18 -1.19 2.40; C9 2.19 -1.89 3.87; H10 1.31 -2.18 4.46; H11 2.94 -1.28 4.37; C12 -1.27 -1.08 2.46; O13 -2.05 -1.57 3.16; C14 -0.52 1.70 1.19; O15 -0.79 2.87 1.48; C16 0.92 0.51 3.09; O17 1.28 0.98 4.08; Al(s) 1.30 1.17 -0.33; Al(s) -1.17 -1.26 -0.34; Al(s) 1.09 -3.14 -0.07; Al(s) 3.23 -1.12 -0.10; Al(s) -1.03 3.34 -0.35; H(l) 3.23 -4.62 2.53; H(l) 0.96 -6.08 2.19; H(l) 4.57 0.79 2.43"}}, "notes": ["On the clean face, the reactants are still whole on both sides of the saddle, so it only changes how they're bound.", "In RPBE the reactant lies above the free molecule at this structure, so barriers and rates from that state mean little there."], "run_times": ["a search for a fragment's layers with the learned potential PET-MAD (214 atoms): 13,337 s on 16 vCPUs (Intel Xeon).", "anneals by molecular dynamics, and relaxations with a learned potential, and not DFT (166 atoms): 128 s on one shared H100.", "relaxations with a learned potential, and not DFT (166 atoms): 1 s on one shared H100.", "rev-vdW-DF2 relaxation of a slab in our DFT code, 4 runs (166 atoms): 156 to 810 s each on 16 vCPUs (AMD EPYC, Intel Xeon).", "rev-vdW-DF2 single point on a slab in our DFT code, with a search for lower electronic states, 3 runs (166 atoms): 47 to 660 s each on 16 vCPUs (AMD EPYC, Intel Xeon).", "a search for a fragment's poses with the learned potential PET-MAD (143 atoms): 1,227 s on 16 vCPUs (AMD EPYC).", "a search for a step's saddles with the learned potential PET-MAD, 2 runs (143 to 183 atoms): 6,576 to 7,097 s each on 16 vCPUs (AMD EPYC, Intel Xeon).", "a search for a fragment's poses among spectators with the learned potential PET-MAD (183 atoms): 1,480 s on 16 vCPUs (Intel Xeon).", "rev-vdW-DF2 search for a saddle and its ends in our DFT code, with the learned potential PET-MAD choosing the steps (183 atoms): 26,600 s on 16 vCPUs (Intel Xeon).", "r²SCAN+rVV10 single point on a slab in our DFT code, with a search for lower electronic states, 2 runs (166 to 183 atoms): 323 to 341 s each on 16 vCPUs (AMD EPYC, Intel Xeon).", "optB88-vdW single point on a slab in our DFT code, with a search for lower electronic states, 2 runs (166 to 183 atoms): 116 to 135 s each on 16 vCPUs (AMD EPYC, Intel Xeon).", "RPBE single point on a slab in our DFT code, with a search for lower electronic states, 2 runs (166 to 183 atoms): 77 to 164 s each on 16 vCPUs (AMD EPYC, Intel Xeon).", "rev-vdW-DF2 single point on a slab in our DFT code, with a search for lower electronic states (183 atoms): 174 s on 32 vCPUs (AMD EPYC).", "rev-vdW-DF2 force constants of an adsorbate by finite differences in our DFT code, 3 runs (183 atoms): 3,356 to 7,559 s each on 16 vCPUs (Intel Xeon)."]}